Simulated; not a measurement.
{"formula": "C24H24N2O12", "space_group": "P-1", "property": "electric field gradients and quadrupole couplings", "method": {"name": "r²SCAN+rVV10", "program": "dft", "known_error": "In our tests on 74 crystals, 83 quadrupole couplings of various elements lay typically 10% from the measured ones, and within 25% four times in five, though small ones can be far off."}, "notes": ["The gradients are for atoms at rest. Vzz is the tensor's principal value of largest size. A coupling is the size of eQVzz/h, for the isotope's tabulated quadrupole moment Q (Stone, IAEA, INDC(NDS)-0833, 2021). A site's number counts its element's sites in the structure's order.", "Our tests had no ²H, and no ¹⁴N in a molecule. Where water or a CH₃, NH₃ or NH₄ group turns, a measured coupling is an average, and can be far smaller."], "caution": "Some of these results are doubtful; see the notes after them.", "values": {"sites": {"C1": {"Vzz_1e21_V_per_m2": -2.93, "asymmetry": 0.51}, "C2": {"Vzz_1e21_V_per_m2": 1.63, "asymmetry": 0.23}, "C3": {"Vzz_1e21_V_per_m2": -2.73, "asymmetry": 0.61}, "C4": {"Vzz_1e21_V_per_m2": 1.74, "asymmetry": 0.6}, "C5": {"Vzz_1e21_V_per_m2": -3.07, "asymmetry": 0.3}, "C6": {"Vzz_1e21_V_per_m2": 3.85, "asymmetry": 0.44}, "C7": {"Vzz_1e21_V_per_m2": 1.96, "asymmetry": 0.17}, "C8": {"Vzz_1e21_V_per_m2": -3.27, "asymmetry": 0.81}, "C9": {"Vzz_1e21_V_per_m2": 3.02, "asymmetry": 0.18}, "C10": {"Vzz_1e21_V_per_m2": -3.35, "asymmetry": 0.88}, "C11": {"Vzz_1e21_V_per_m2": 3.51, "asymmetry": 0.3}, "C12": {"Vzz_1e21_V_per_m2": 3.11, "asymmetry": 0.21}, "H1": {"Vzz_1e21_V_per_m2": 2.95, "asymmetry": 0.06, "isotope": "2H", "quadrupole_coupling_size_MHz": 0.204, "highest_NQR_line_MHz": 0.156}, "H2": {"Vzz_1e21_V_per_m2": 3.32, "asymmetry": 0.11, "isotope": "2H", "quadrupole_coupling_size_MHz": 0.229, "highest_NQR_line_MHz": 0.178}, "H3": {"Vzz_1e21_V_per_m2": 3.14, "asymmetry": 0.16, "isotope": "2H", "quadrupole_coupling_size_MHz": 0.217, "highest_NQR_line_MHz": 0.171}, "H4": {"Vzz_1e21_V_per_m2": 2.79, "asymmetry": 0.08, "isotope": "2H", "quadrupole_coupling_size_MHz": 0.193, "highest_NQR_line_MHz": 0.148}, "H5": {"Vzz_1e21_V_per_m2": 3.06, "asymmetry": 0.16, "isotope": "2H", "quadrupole_coupling_size_MHz": 0.211, "highest_NQR_line_MHz": 0.167}, "H6": {"Vzz_1e21_V_per_m2": 1.48, "asymmetry": 0.24, "isotope": "2H", "quadrupole_coupling_size_MHz": 0.102, "highest_NQR_line_MHz": 0.083}, "H7": {"Vzz_1e21_V_per_m2": 2.81, "asymmetry": 0.08, "isotope": "2H", "quadrupole_coupling_size_MHz": 0.195, "highest_NQR_line_MHz": 0.15}, "H8": {"Vzz_1e21_V_per_m2": 3.4, "asymmetry": 0.11, "isotope": "2H", "quadrupole_coupling_size_MHz": 0.235, "highest_NQR_line_MHz": 0.183}, "H9": {"Vzz_1e21_V_per_m2": 2.95, "asymmetry": 0.06, "isotope": "2H", "quadrupole_coupling_size_MHz": 0.204, "highest_NQR_line_MHz": 0.156}, "H10": {"Vzz_1e21_V_per_m2": 3.28, "asymmetry": 0.13, "isotope": "2H", "quadrupole_coupling_size_MHz": 0.227, "highest_NQR_line_MHz": 0.177}, "H11": {"Vzz_1e21_V_per_m2": 2.76, "asymmetry": 0.09, "isotope": "2H", "quadrupole_coupling_size_MHz": 0.191, "highest_NQR_line_MHz": 0.147}, "H12": {"Vzz_1e21_V_per_m2": 2.8, "asymmetry": 0.06, "isotope": "2H", "quadrupole_coupling_size_MHz": 0.194, "highest_NQR_line_MHz": 0.148}, "O1": {"Vzz_1e21_V_per_m2": 15.0, "asymmetry": 0.67, "isotope": "17O", "quadrupole_coupling_size_MHz": 9.3, "highest_NQR_line_MHz": 2.6}, "O2": {"Vzz_1e21_V_per_m2": 15.1, "asymmetry": 0.77, "isotope": "17O", "quadrupole_coupling_size_MHz": 9.36, "highest_NQR_line_MHz": 2.57}, "O3": {"Vzz_1e21_V_per_m2": -11.1, "asymmetry": 0.88, "isotope": "17O", "quadrupole_coupling_size_MHz": 6.88, "highest_NQR_line_MHz": 1.86}, "O4": {"Vzz_1e21_V_per_m2": 14.9, "asymmetry": 0.69, "isotope": "17O", "quadrupole_coupling_size_MHz": 9.24, "highest_NQR_line_MHz": 2.57}, "O5": {"Vzz_1e21_V_per_m2": -12.0, "asymmetry": 0.89, "isotope": "17O", "quadrupole_coupling_size_MHz": 7.45, "highest_NQR_line_MHz": 2.01}, "O6": {"Vzz_1e21_V_per_m2": -13.6, "asymmetry": 0.59, "isotope": "17O", "quadrupole_coupling_size_MHz": 8.45, "highest_NQR_line_MHz": 2.39}, "N": {"Vzz_1e21_V_per_m2": -2.52, "asymmetry": 0.75, "Vzz_axis": "towards a neighbouring H", "isotope": "14N", "quadrupole_coupling_size_MHz": 1.25, "highest_NQR_line_MHz": 1.17}}}, "structure": {"cell": {"a": 7.356, "b": 8.595, "c": 8.789, "alpha": 81.16, "beta": 73.56, "gamma": 80.25}, "sites": [["C", "2i", -0.001, 0.2424, 0.164], ["C", "2i", 0.0478, 0.2065, 0.0079], ["C", "2i", 0.0797, 0.3619, 0.2032], ["C", "2i", 0.1811, 0.2871, 0.8897], ["C", "2i", 0.2128, 0.4432, 0.0843], ["C", "2i", 0.236, 0.2447, 0.7239], ["C", "2i", 0.263, 0.4057, 0.9283], ["C", "2i", 0.26, 0.9617, 0.3478], ["C", "2i", 0.3297, 0.9269, 0.1927], ["C", "2i", 0.4448, 0.1693, 0.2958], ["C", "2i", 0.4621, 0.0169, 0.0836], ["C", "2i", 0.4814, 0.8593, 0.8613], ["H", "2i", -0.0186, 0.1173, 0.9768], ["H", "2i", 0.0776, 0.6347, 0.5769], ["H", "2i", 0.1368, 0.9381, 0.737], ["H", "2i", 0.1588, 0.8957, 0.4372], ["H", "2i", 0.2638, 0.5579, 0.239], ["H", "2i", 0.2571, 0.1087, 0.5168], ["H", "2i", 0.2788, 0.8296, 0.1595], ["H", "2i", 0.3107, 0.4857, 0.4866], ["H", "2i", 0.3669, 0.4686, 0.8381], ["H", "2i", 0.4196, 0.63, 0.4042], ["H", "2i", 0.3834, 0.7818, 0.9386], ["H", "2i", 0.4824, 0.2623, 0.3465], ["O", "2i", 0.0412, 0.4008, 0.3527], ["O", "2i", 0.127, 0.8317, 0.7135], ["O", "2i", 0.1584, 0.1347, 0.6943], ["O", "2i", 0.2933, 0.5567, 0.1222], ["O", "2i", 0.2967, 0.5896, 0.4237], ["O", "2i", 0.358, 0.3155, 0.6163], ["N", "2i", 0.3186, 0.0808, 0.3959]], "relaxed_in": "r²SCAN+rVV10", "starting_structure": "a measured one from the Crystallography Open Database"}, "ground_state": {"method": "r²SCAN+rVV10", "program": "dft", "energy_above_hull_meV_per_atom": 185, "magnetic_order": "none"}, "notes_on_the_results": {"notes": ["By Löwdin's projections, N's p orbital along the axis of Vzz holds 1.37 electrons, and the two across it 1.26 each on average. These counts move charge from anions to cations, so they compare only between sites with like neighbours, and to about 0.03 electron. In our tests an imbalance of under 0.2 electron followed the gradient poorly.", "Where the asymmetry is near 1, Vzz's sign and axis say little.", "The remaining notes are on the crystal's structure and ground state.", "Its volume ends 7% smaller than in the measured structure from which it began. The calculation leaves out thermal and zero-point expansion.", "In our tests on crystals of molecules, so narrow a gap in r²SCAN+rVV10 was typically 25 to 40% narrower than HSE06's, which may itself be too narrow."]}, "run_times": {"this_property": ["r²SCAN+rVV10 single point with electric field gradients (62 atoms, 80 k-points): 37 s on 16 vCPUs (AMD EPYC).", "r²SCAN+rVV10 single point (62 atoms, 80 k-points): 36 s on 16 vCPUs (AMD EPYC).", "Together these used 19 vCPU-minutes."]}}